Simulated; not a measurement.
{"step": "Ta(CH3)2* → Ta(CH2)(CH3)* + H*", "face": "Al₃Ta(110)", "about": "Part of a network of reactions for the thermal atomic layer deposition of Al3Ta on itself. The slab was cut from the crystal at rev-vdW-DF2's lattice (a = 3.846, c = 8.550 Å), and is 8.1 Å thick, with its lowest 57% of atoms held and Al outermost. In rev-vdW-DF2 it had the lowest surface energy of 23 endings of 9 low-index faces that aren't polar, each in its smallest cell, at chemical potentials midway between those of the film's equilibria with its two neighbouring solids. In rev-vdW-DF2's tests of this slab with Cl, CO and an adatom, a finer k-mesh than the energies' moved an energy of adsorption by up to 0.01 eV (0.7%), a wider cell (where the site was the same) by 0.01 eV (0.6%), and more held layers by 0.04 eV (2.3%), where the percentages are of those energies' mean size.", "method": "Plane-wave PAW DFT in our DFT code. rev-vdW-DF2 made the structures and vibrations, from starts that learned potentials proposed, and r²SCAN+rVV10, optB88-vdW and RPBE are single points on those structures. optB88-vdW is close kin to rev-vdW-DF2, so their agreement shows little, and RPBE has no dispersion, so it binds large fragments too weakly. A star marks what is adsorbed. Each fragment is alone in its cell on a clean face, where a film that grows is crowded and rough. Energies are electronic, with no zero-point energy unless they say so. The slab is Al66Ta18, with its lowest 48 atoms held, in a cell of 1.40 nm² by 25 Å, with a dipole correction. Its k-mesh is 2×2 shifted for structures and 3×3 for energies, which are extrapolated from a Gaussian smearing of 0.2 eV. Each energy had a search for lower electronic states. rev-vdW-DF2's also tested for a magnet, and the other methods have spin only where it found one. Wavenumbers are with the slab held still, so by the reduced mass the stretch of a bond to one of its atoms is too low, by up to about half where that atom is much the lighter. Reactants and products are each at their lowest found, and apart, from runs that aren't among those timed here. Atoms count as bonded within 1.22 times the sum of their covalent radii plus 0.1 Å, and hollows of different stacking aren't told apart.", "search": "The learned potential PET-MAD began 18 scans and 40 guesses with the bonds half made, and refined the lowest, which it also tried at 24 other places. Another learned potential climbed from 32 copies of the lowest tops. DFT tried 3 of the lowest paths, and a lower one may exist. Moves between sites and conformers are taken to be faster than the step. One calculator jumped between all these structures, which is the likely cause of any warning on its trajectory's energy.", "known_errors": ["Against 15 barriers of small molecules on Ru, Rh, Ir and NiAl, derived from measurements (three are those of functionals that match molecular beams, one of them RPBE), the mean absolute error was 0.41 eV (46% of the mean size) in rev-vdW-DF2, 0.50 (55%) in r²SCAN+rVV10, 0.35 (39%) in optB88-vdW and 0.16 (18%) in RPBE. On average rev-vdW-DF2 put the 7 from the gas 0.56 eV (77%) too low, the 5 splittings on the surface 0.29 eV (31%) too low and the 3 recombinations 0.28 eV (22%) too high. In rev-vdW-DF2, 29 differences between them of over 0.2 eV (0.87 on average) were 58% off, and 86% had the right sign. So rev-vdW-DF2 missed our pass mark (0.2 eV and 25%, with differences under 50% off and 85% right in sign). RPBE met it. Trends between faces are barely tested. No measured case had a halogen, a precursor or a large ligand, or was on Mo or a silicide.", "In all 26 whole reactions that were checked against tabulated enthalpies (of metal halides, carbonyls and RuO₄), all four methods put the way from the gaseous precursor to the film too far uphill, by a mean 1.6 to 1.9 eV a molecule (47% to 57% of the mean size). Their spread doesn't show this error, and how it's shared among the steps is unknown.", "A random 162 steps were searched again on PET-MAD alone, about three times as hard and from another seed. In rev-vdW-DF2 its top was over 0.1 eV lower (about 14% of a typical barrier) in 24, and that much higher in 11. Only 10 of the lower ones were converged saddles that lead to the products, and those were at most 0.5 eV lower.", "As a test of the program alone, VASP made r²SCAN+rVV10 single points on the same structures for 1099 steps of smaller fragments without spin. Its barriers differed from our DFT code's by a mean 0.004 eV (0.6% of their mean size), and by at most 0.03."], "outcome": "The top is a saddle that was converged on DFT's forces, with a negative curvature along its mode. DFT relaxations from its two sides gave the structures before and after it. Those could stop at 0.05 eV/Å, so either may be a shelf and no true minimum.", "top_above_the_reactants_eV": {"rev-vdW-DF2": 0.59, "r²SCAN+rVV10": 0.59, "optB88-vdW": 0.65, "RPBE": 0.72, "range": "0.13 eV, 20% of their mean size (0.06 eV without RPBE)"}, "reaction_energy_eV": {"rev-vdW-DF2": 0.33, "r²SCAN+rVV10": 0.3, "optB88-vdW": 0.34, "RPBE": 0.49, "range": "0.19 eV, 52% of their mean size (0.04 eV without RPBE)", "signs": "agree"}, "rates": {"about": "By transition-state theory, at kT/h over the highest in free energy of the top and the two sides, with no tunnelling, diffusion or count of equivalent paths. Where two fragments meet, a constant is per site, and is to be multiplied by both coverages. The adsorbate's atoms vibrate harmonically on a rigid slab, with imaginary modes and those under 50 cm⁻¹ raised to that, which understates the entropy of what is loosely bound.", "°C": [200, 300, 400], "forward": {"rev-vdW-DF2_zero_point_change_to_the_top_eV": -0.12, "rev-vdW-DF2_prefactor_over_the_top_at_300_°C_per_s": "1.4e+12", "log10_rate_constant_per_s": {"rev-vdW-DF2": [7.1, 8.0, 8.6], "r²SCAN+rVV10": [7.1, 8.0, 8.6], "optB88-vdW": [6.4, 7.4, 8.2], "RPBE": [5.7, 6.9, 7.7], "range": [1.4, 1.1, 0.9], "range_without_RPBE": [0.7, 0.6, 0.4]}}, "backward": {"rev-vdW-DF2_zero_point_change_to_the_top_eV": 0.02, "rev-vdW-DF2_prefactor_over_the_top_at_300_°C_per_s": "9.4e+12", "log10_rate_constant_per_s": {"rev-vdW-DF2": [9.9, 10.5, 10.9], "r²SCAN+rVV10": [9.6, 10.2, 10.7], "optB88-vdW": [9.4, 10.1, 10.5], "RPBE": [10.3, 10.8, 11.1], "range": [0.9, 0.7, 0.6], "range_without_RPBE": [0.5, 0.4, 0.4]}}}, "in_rev-vdW-DF2": {"apart": {"Ta(CH3)2*": "Ta to 4 Al and 1 Ta", "Ta(CH2)(CH3)*": "Ta to 4 Al and 1 Ta; C to 1 Al (×2)", "H*": "H to 2 Al"}, "along_the_path": {"before": {"eV_against_the_top_on_the_structures_mesh": -0.44, "parting_C2–H3_Å": 1.12, "bonded": "Ta to 4 Al and 1 Ta; C to 1 Al"}, "top": {"eV_against_the_top_on_the_structures_mesh": 0.0, "parting_C2–H3_Å": 1.54, "bonded": "Ta to 4 Al and 1 Ta; C to 1 Al"}, "after": {"eV_against_the_top_on_the_structures_mesh": -0.65, "parting_C2–H3_Å": 2.61, "bonded": "Ta to 4 Al and 1 Ta; C to 1 Al; H to 1 Al"}}, "at_the_top": {"bonds_to_the_slab_Å": {"Ta1–Ta(s)": [2.7], "Ta1–Al(s)": [2.77, 2.79, 2.84, 2.89], "C2–Al(s)": [2.16]}, "own_bonds_Å": {"Ta1–C2": 2.13, "Ta1–H3": 1.85, "C2–H4": 1.12, "C2–H5": 1.1, "Ta1–C6": 2.18, "C6–H7": 1.11, "C6–H8": 1.1, "C6–H9": 1.11}, "bader_charge_e": -0.84, "bader_charges_e": {"Ta1": 0.73, "C2": -0.88, "H3": -0.22, "H4": 0.02, "H5": 0.04, "C6": -0.49, "H7": -0.01, "H8": -0.01, "H9": -0.02}, "work_function_eV": {"clean": 4.01, "with_it": 3.96}, "d_band_centre_of_the_bonded_atoms_when_clean_eV": 0.47, "largest_move_of_a_slab_atom_Å": 0.24, "wavenumbers_cm-1": "1040i 66 89 113 127 148 176 221 262 388 439 489 534 540 603 849 884 1135 1317 1353 1370 1691 2823 2857 2911 2979 3015", "structure_Å": "Ta1 0.00 0.00 1.35; C2 -1.70 -1.05 2.08; H3 -1.73 0.46 1.81; H4 -1.14 -1.34 3.00; H5 -2.77 -1.03 2.34; C6 1.72 -0.07 2.70; H7 1.58 0.78 3.40; H8 2.75 -0.02 2.32; H9 1.63 -1.01 3.29; Ta(s) -0.05 -0.06 -1.35; Al(s) -1.43 2.08 0.21; Al(s) 1.29 -2.20 0.00; Al(s) 1.29 2.15 0.12; Al(s) -1.48 -2.16 0.24"}}, "run_times": ["a search for a fragment's poses with the learned potential PET-MAD (93 atoms): 374 s on 16 vCPUs (AMD EPYC).", "a search for a step's saddles with the learned potential PET-MAD (93 atoms): 1,217 s on 16 vCPUs (Intel Xeon).", "rev-vdW-DF2 search for a saddle and its ends in our DFT code, with the learned potential PET-MAD choosing the steps, 2 runs (93 atoms): 629 to 801 s each on 16 vCPUs (AMD EPYC).", "rev-vdW-DF2 relaxation of a slab in our DFT code (84 atoms): 35 s on 16 vCPUs (AMD EPYC).", "rev-vdW-DF2 single point on a slab in our DFT code, with a search for lower electronic states, 3 runs (84 to 93 atoms): 18 to 328 s each on 16 vCPUs (AMD EPYC, Intel Xeon).", "r²SCAN+rVV10 single point on a slab in our DFT code, with a search for lower electronic states, 2 runs (84 to 93 atoms): 126 to 394 s each on 16 vCPUs (AMD EPYC, Intel Xeon).", "optB88-vdW single point on a slab in our DFT code, with a search for lower electronic states, 2 runs (84 to 93 atoms): 29 to 57 s each on 16 vCPUs (AMD EPYC).", "RPBE single point on a slab in our DFT code, with a search for lower electronic states, 2 runs (84 to 93 atoms): 28 to 130 s each on 16 vCPUs (AMD EPYC, Intel Xeon).", "searches for saddles and their ends with a learned potential, and not DFT (93 atoms): 17 s on one shared H100.", "rev-vdW-DF2 force constants of an adsorbate by finite differences in our DFT code, 2 runs (93 atoms): 372 to 525 s each on 16 vCPUs (AMD EPYC)."]}